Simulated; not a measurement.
{"series": "Metals at charge +3 in amorphous AlN", "what_changes": "the metal", "about": "These values are gathered from the members' own records, and the series may have further members that aren't given here. A pair of members is compared in the methods that have both. The methods disagree on it if two put it in opposite orders, each by more than any stated margin, and it's otherwise too close to tell if one is within that margin. Signs are counted likewise. A percentage is null where the mean size is within the margin. Agreement between methods doesn't show that they're right.", "quantities": [{"quantity": "the barrier to moving 10 Å from the lowest site, in eV", "methods_and_checks": ["Plane-wave PAW DFT, at Γ, as means over one to four periodic amorphous cells. The cells were quenched by a learned potential, or built by bond switching with an assumed chemistry and annealed by one, and then relaxed by DFT. r²SCAN found the structures. The other methods are single points at its lowest sites and its one or two highest tops, and may themselves prefer others. DD-PBE0 is PBE0 with 1/ε∞ of exact exchange. The guest is one added atom, and a charge is the whole cell's. The barriers missed their check, as singly charged ions' barriers in SiO₂ and As₂Se₃ were about a quarter too low, and most other films and charges are unchecked. Cells scatter by about 20%, and barriers over 2.8 eV are usually too high, as lower chains are missed."], "members": [{"member": "Al", "note": "r²SCAN's cells give 2.88, 4.57 and 3.51. Some have doubts on their state or path.", "r²SCAN": 3.65, "r²SCAN+rVV10": 3.63, "PBEsol": 3.4, "HSE06": 3.67, "DD-PBE0": 3.66}, {"member": "Ta", "note": "r²SCAN's cells give 4.31, 5.29 and 4.66. Some have doubts on their state or path.", "r²SCAN": 4.75, "r²SCAN+rVV10": 4.73, "PBEsol": 4.43, "HSE06": 4.7, "DD-PBE0": 4.7}], "agreement": {"margin": 0.15, "all methods": {"on_each_member's_sign": {"agree": 2, "disagree": 0}, "on_each_pair's_order": {"agree": 1, "disagree": 0}}, "r²SCAN+rVV10 against r²SCAN": {"on_each_member's_sign": {"agree": 2, "disagree": 0}, "on_each_pair's_order": {"agree": 1, "disagree": 0}, "mean_difference": -0.02, "mean_absolute_difference_as_percent_of_the_mean_size": 0.5, "mean_absolute_difference_in_changes_between_members_as_percent_of_their_mean_size": 0.0}, "PBEsol against r²SCAN": {"on_each_member's_sign": {"agree": 2, "disagree": 0}, "on_each_pair's_order": {"agree": 1, "disagree": 0}, "mean_difference": -0.285, "mean_absolute_difference_as_percent_of_the_mean_size": 6.8, "mean_absolute_difference_in_changes_between_members_as_percent_of_their_mean_size": 6.4}, "HSE06 against r²SCAN": {"on_each_member's_sign": {"agree": 2, "disagree": 0}, "on_each_pair's_order": {"agree": 1, "disagree": 0}, "mean_difference": -0.015, "mean_absolute_difference_as_percent_of_the_mean_size": 0.8, "mean_absolute_difference_in_changes_between_members_as_percent_of_their_mean_size": 6.4}, "DD-PBE0 against r²SCAN": {"on_each_member's_sign": {"agree": 2, "disagree": 0}, "on_each_pair's_order": {"agree": 1, "disagree": 0}, "mean_difference": -0.02, "mean_absolute_difference_as_percent_of_the_mean_size": 0.7, "mean_absolute_difference_in_changes_between_members_as_percent_of_their_mean_size": 5.5}}}]}